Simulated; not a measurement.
{"series": "Loss of py from MCl(py) as a neutral molecule, in the gas", "what_changes": "the central atom, M", "about": "These values are gathered from the members' own records, and the series may have further members that aren't given here. A pair of members is compared in the methods that have both. The methods disagree on it if two put it in opposite orders, each by more than any stated margin, and it's otherwise too close to tell if one is within that margin. Signs are counted likewise. A percentage is null where the mean size is within the margin. Agreement between methods doesn't show that they're right.", "quantities": [{"quantity": "the reaction's enthalpy at 298 K, in kJ/mol", "methods_and_checks": ["Single points, in Gaussian bases, on PBE0-D3(BJ) structures, with shared vibrational and spin–orbit terms. CCSD(T) is in a triple-zeta basis, with MP2's correction to quadruple zeta. A member may never have been made. The check that follows covers only the members that are marked as within it. On 25 measured binding enthalpies of neutral ligands (mostly CO on transition metals, and amines and ethers on group 13), ωB97M-V is off by a mean of 13 kJ/mol (12%), and misses the marks that were set beforehand."], "members": [{"member": "CuCl(py)", "note": "It's within the check. ωB97M-V's reaction energy is 29 kJ/mol below CCSD(T)'s 212 (both electronic), so the main value is unsure.", "ωB97M-V": 176.7, "PBE0-D3(BJ)": 185.3, "r²SCAN-D4": 212.6, "ωB97M(2)": 208.0, "CCSD(T)": 206.1}, {"member": "AgCl(py)", "ωB97M-V": 123.9, "PBE0-D3(BJ)": 131.2, "r²SCAN-D4": 144.4, "ωB97M(2)": 138.8, "CCSD(T)": 140.3}], "agreement": {"margin": 4.0, "all methods": {"on_each_member's_sign": {"agree": 2, "disagree": 0}, "on_each_pair's_order": {"agree": 1, "disagree": 0}}, "PBE0-D3(BJ) against ωB97M-V": {"on_each_member's_sign": {"agree": 2, "disagree": 0}, "on_each_pair's_order": {"agree": 1, "disagree": 0}, "mean_difference": 7.95, "mean_absolute_difference_as_percent_of_the_mean_size": 5.3, "mean_absolute_difference_in_changes_between_members_as_percent_of_their_mean_size": 2.5}, "r²SCAN-D4 against ωB97M-V": {"on_each_member's_sign": {"agree": 2, "disagree": 0}, "on_each_pair's_order": {"agree": 1, "disagree": 0}, "mean_difference": 28.2, "mean_absolute_difference_as_percent_of_the_mean_size": 18.8, "mean_absolute_difference_in_changes_between_members_as_percent_of_their_mean_size": 29.2}, "ωB97M(2) against ωB97M-V": {"on_each_member's_sign": {"agree": 2, "disagree": 0}, "on_each_pair's_order": {"agree": 1, "disagree": 0}, "mean_difference": 23.1, "mean_absolute_difference_as_percent_of_the_mean_size": 15.4, "mean_absolute_difference_in_changes_between_members_as_percent_of_their_mean_size": 31.1}, "CCSD(T) against ωB97M-V": {"on_each_member's_sign": {"agree": 2, "disagree": 0}, "on_each_pair's_order": {"agree": 1, "disagree": 0}, "mean_difference": 22.9, "mean_absolute_difference_as_percent_of_the_mean_size": 15.2, "mean_absolute_difference_in_changes_between_members_as_percent_of_their_mean_size": 24.6}}}, {"quantity": "the length of the bond that breaks, in Å", "methods_and_checks": ["Relaxed in PBE0-D3(BJ), in the DFT code. On 33 measured gas-phase bond lengths, PBE0-D3(BJ) is off by a mean of 0.009 Å (0.5%), and passes the marks that were set beforehand."], "members": [{"member": "CuCl(py)", "PBE0-D3(BJ)": 1.881}, {"member": "AgCl(py)", "PBE0-D3(BJ)": 2.133}]}]}